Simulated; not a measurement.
{"formula": "ZnSeF", "space_group": "C2", "property": "spin–orbit splittings at the band edges", "method": {"name": "r²SCAN with spin–orbit coupling", "program": "dft", "known_error": "In our tests on 11 semiconductors with no atom heavier than tellurium, r²SCAN's split-off energies were typically 5% under the measured ones (in Carrier and Wei, arXiv:cond-mat/0403409), while its gaps are usually too narrow, and its spin splittings have had only one test against measurement (Sakano et al., arXiv:1205.3005)."}, "notes": ["The bands, and so the gap, were made self-consistent with spin–orbit coupling, with no atom moved.", "Coordinates of k are in the reciprocal axes of the conventional cell.", "The remaining notes are on the crystal's structure and ground state.", "The gap in r²SCAN is typically 20 to 30% too narrow, by our tests."], "values": {"r²SCAN_gap_without_the_coupling_eV": 1.79, "r²SCAN_gap_with_the_coupling_eV": 1.75, "valence_top_at": "near k = (0.98, 0.01, −0.12)", "conduction_bottom_at": "near k = (0.47, 0.01, −0.48)", "valence_spin_splitting_meV": 81, "valence_spin_splitting_coefficient_α_eV_Å": 0.24, "conduction_spin_splitting_meV": 19}, "structure": {"cell": {"a": 8.45, "b": 6.36, "c": 5.956, "beta": 127.99}, "sites": [["Zn", "4c", 0.1335, 0, 0.3747], ["Se", "4c", 0.0276, 0.6367, 0.3248], ["F", "2a", 0, 0.1161, 0], ["F", "2b", 0, 0.1477, 0.5]], "relaxed_in": "r²SCAN", "starting_structure": "a calculated one from the Alexandria database"}, "ground_state": {"method": "r²SCAN", "program": "dft", "energy_above_hull_meV_per_atom": 117, "magnetic_order": "none"}, "notes_on_the_results": {"notes": ["Without the coupling, neither edge is a threefold level that lies clear of the other bands, so no split-off energy is given.", "Spins at the valence edge: the band's two branches lie 81 meV apart. The edge lies 0.176 Å⁻¹ from the zone-boundary point k = (1, 0, 0), where time reversal makes them meet, and 17 meV higher than the band there. Near that point they part by 2αk, with a linear coefficient α of 0.24 eV Å along [1 0 3] and next to nothing across it. The spins keep mostly to one axis, roughly along [1 0 −3]. Their component along it makes up 100% of their squared length, with each direction of k weighted by its splitting squared. Rashba's pattern makes up 17% of the spins' squared length, with the same weights.", "Spins at the conduction edge: the band's two branches lie 19 meV apart, with their spins roughly along [2 0 3]. The edge is a valley away from the k-points at which time reversal makes them meet, so it has no linear coefficient."]}, "run_times": {"this_property": ["r²SCAN+SOC single point with band energies (6 atoms, 72 k-points, with a search for the band edges over many further k-points): 24 s on 16 vCPUs (AMD EPYC)."]}}